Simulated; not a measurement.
{"formula": "Ti12NbSn3", "space_group": "Pmmm", "property": "plasma frequency and Fermi velocity", "method": {"name": "r²SCAN", "program": "The DFT code and BoltzTraP2 26.3.1", "known_error": "In our tests on 28 metals, its plasma frequencies missed the measured ones by 13% in the median and were mostly too high, most of all in the magnets Fe and FeSn, at 1.7 and 2.6 times the measured."}, "notes": ["BoltzTraP2 interpolated the bands from 2197 irreducible k-points. The sums over the Fermi surface are at 300 K, without spin–orbit coupling. The plasma frequency is Drude's, unscreened. All electrons are taken to have one mean free path λ, which isn't calculated. Correlations that make electrons heavier are left out.", "These are the figures of the magnetic order that is given, and can change much with that order.", "The remaining notes are on the crystal's structure and ground state.", "r²SCAN can give a metal moments that are too large, or that the real one lacks, and can choose the wrong order."], "caution": "The crystal's structure or ground state is in some doubt; see the notes after the results.", "structure": {"cell": {"a": 5.246, "b": 5.28, "c": 10.382}, "sites": [["Ti", "2i", 0.2529, 0, 0], ["Ti", "2j", 0.2519, 0, 0.5], ["Ti", "2r", 0, 0.5, 0.1249], ["Ti", "2r", 0, 0.5, 0.3794], ["Ti", "4v", 0.5, 0.2498, 0.2411], ["Nb", "1f", 0.5, 0.5, 0], ["Sn", "1h", 0.5, 0.5, 0.5], ["Sn", "2q", 0, 0, 0.252]], "relaxed_in": "r²SCAN", "starting_structure": "a calculated one from the Alexandria database"}, "values": {"plasma_frequency_eV": 2.1, "rms_fermi_velocity_1e5_m_per_s": 1.78, "resistivity_times_mean_free_path_1e-16_ohm_m2": 21.9, "lowest_plasma_frequency_eV": 1.7, "highest_plasma_frequency_eV": 2.37, "resistivity_times_mean_free_path_along_best_axis_1e-16_ohm_m2": 17.9, "resistivity_times_mean_free_path_along_worst_axis_1e-16_ohm_m2": 31.6, "spin_polarisation_of_current_percent": 22}, "ground_state": {"method": "r²SCAN", "program": "dft", "energy_above_hull_meV_per_atom": 30, "magnetic_order": "ferrimagnetic", "kind_of_order_is_decided_in_this_method": false}, "notes_on_the_results": {"notes": ["The plasma frequency is 2.37 eV along a, 2.18 along b and 1.70 along c, with a root mean square of 2.10.", "The resistivity times λ is 17.9 × 10⁻¹⁶ Ω m² along a, 20.3 along b and 31.6 along c, with a harmonic mean of 21.9.", "The mean plasma frequency is 1.64 eV for the majority spin and 1.31 eV for the minority spin, which add in squares. In these sums the two spins have 0.58 and 0.38 states per eV and atom, with root-mean-square velocities of 1.79 and 1.76 × 10⁵ m/s. With one relaxation time, the current's spin polarisation is 22%, in favour of the majority spin.", "The remaining notes are on the crystal's structure and ground state.", "The magnetic order is undecided, since the lowest states are too close to rank with confidence."]}, "run_times": {"this_property": ["r²SCAN single point with band energies, 14 runs (16 atoms, 320 k-points, spin-polarised): from 41 s (bands at 60 k-points) to 86 s (bands at 440 k-points) on 16 vCPUs, summing to 17 min.", "BoltzTraP2, band interpolation and Boltzmann transport, 5 runs (16 atoms): from 4 s (27 bands, 60 irreducible k-points) to 38 s (28 bands, 2,197 irreducible k-points) on 4 vCPUs (AMD EPYC), summing to 64 s.", "Together these used 4.7 vCPU-hours."]}}